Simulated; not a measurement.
{"formula": "VPt6Al", "space_group": "P4/mmm", "property": "altermagnetism and spin splitting", "method": {"name": "r²SCAN", "program": "dft", "known_error": "Its classing of a given order agreed with a second analysis for all 137 antiferromagnets in our tests, so it is as sure as the calculated order and structure."}, "notes": ["In the calculated order, spins are parallel out to 5.50 Å, and opposed in 1/3 of the V–V pairs at 7.78 Å and in half at 8.70 Å. The real crystal's pattern can be another.", "The values leave out spin–orbit coupling.", "The remaining notes are on the crystal's structure and ground state.", "r²SCAN can give a metal moments that are too large, or that the real one lacks, and can choose the wrong order."], "values": {"is_altermagnet": false, "largest_spin_moment_within_a_sphere_μB": 1.39}, "structure": {"cell": {"a": 3.891, "c": 7.789}, "sites": [["V", "1a", 0, 0, 0], ["Pt", "1c", 0.5, 0.5, 0], ["Pt", "1d", 0.5, 0.5, 0.5], ["Pt", "4i", 0, 0.5, 0.2476], ["Al", "1b", 0, 0, 0.5]], "relaxed_in": "r²SCAN", "starting_structure": "a calculated one from the Alexandria database"}, "ground_state": {"method": "r²SCAN", "program": "dft", "energy_above_hull_meV_per_atom": 0, "magnetic_order": "antiferromagnetic"}, "notes_on_the_results": {"notes": ["It isn't an altermagnet, since a translation takes one spin's atoms to the other's, which makes the two spins' bands the same at every k-point. None of the orders that were searched is one."]}}